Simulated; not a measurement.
{"material": "rutile TiO₂ with 2 Nd for Ti and 1 O vacancy in 8 formula units, in the lowest arrangement found, stress-free", "wanted": "its energy against competing phases", "series": ["rutile TiO₂ with 2 M for Ti and 1 O vacancy in 8 formula units, in the lowest arrangement found, stress-free: M changes", "rutile TiO₂ with n times 2 Nd for Ti and 1 O vacancy, in the lowest arrangement found, stress-free: the share changes"], "method": "Plane-wave PAW DFT in VASP 6.6.1 (a patched build, r10 and r13), at 0 K and without spin, in a neutral periodic cell, Ti₆Nd₂O₁₅. It has a cutoff of 600 eV, mostly the GW potentials, a correction for Pulay stress, and 16 k-points, moved a quarter of a step off Γ. The 4f shell of Nd is held in the core. The learned potential PET-MAD relaxed all 16 distinct arrangements of the added and missing atoms. It then searched for distortions from 190 shaken starts, and PBEsol relaxed its lowest 4 minima and went on from the lowest. The arrangements had two searches, of which the second and longer favoured symmetric ones, and replaced the first only if PBEsol put it 3 meV per formula unit lower. As the cell repeats, its added Nd atoms form endless rows of sites under 4.7 Å apart, with the arrangement that is lowest in r²SCAN+rVV10 and the LDA. Each functional relaxed the atoms and the lattice itself, and went on downhill wherever a vibration at Γ was unstable, alone or with a strain, whose stiffness was taken from the learned potential. So only distortions with this cell's period were tried. PBEsol had put 2 other forms of the rutile cell, with up to 9.8% less volume, within 37 meV per formula unit of its own, so r²SCAN+rVV10 and the LDA then relaxed them too. Since the functionals then had different forms of the rutile cell, PBEsol relaxed another functional's form too. That gave no minimum of this phase over 0.5 meV per formula unit below the one that each functional already had, which may be such a form itself. Each functional's values are for the lowest minimum of this phase that it reached, to within 0.5 meV per formula unit, and any force constants that it takes from PBEsol are for PBEsol's own relaxation of that form or of its start. Each other phase has its own search and relaxations, in a cell and on a k-mesh of its own. The α-PbO₂-type and brookite cells had no test of their vibrations in DFT. For the brookite cell, each functional relaxed PBEsol's lowest form and at least one other, which PBEsol put within 20 meV per formula unit of its lowest, or within 5 meV for each 1% less volume, and which was over 2% denser or the first search's lowest. Each kept its own lowest that was still that phase. In r²SCAN+rVV10 and the LDA the kept form came from a start that PBEsol had put higher. The other functionals then relaxed each such form too, and took it if it was lower and still that phase. HSE06's energies are for the r²SCAN+rVV10 structures, as PBEsol's on a fine k-mesh plus the hybrid's change from it on a coarse one. For the rutile and brookite cells it has the lower of two: on the form that r²SCAN+rVV10 kept, and on that functional's relaxation of the one that PBEsol had chosen.", "definitions": "A formula unit is that of the undoped host, TiO₂, with its share of any added or missing atoms. Energies have no zero-point or thermal part, and no surfaces. A cell's framework is the bonds of the cations on Ti's sites, up to 1.3 times each one's mean length. The cell counts as its phase while it keeps most of the ideal framework's bonds, gains few others, and keeps roughly its shape, so it may be tilted, distorted, or rebuilt around a dopant. Coordinations are Hoppe's effective ones.", "known_errors": ["Against measurements, where the first method is judged by marks that were set beforehand.", "The enthalpy from undoped rutile to anatase, brookite and α-PbO₂-type TiO₂, in r²SCAN+rVV10, PBEsol, the LDA and HSE06: 3 changes are off by 169%, 287%, 240% and 305% of their mean size (mark 50%); the sign is right in 0, 0, 0 and 0 of 3 (mark 100%). That misses.", "Every method here puts undoped anatase, brookite and α-PbO₂-type TiO₂ below rutile, though all three are measured to lie above it.", "In four cases, finer k-meshes moved these energies by up to 1.5 meV per formula unit (6% of that difference), and HSE06's by up to 4 meV (1% of that one).", "A doped cell is one arrangement, and not an average over them. So the arrangement, and the cell's shape, can decide the sign of a change, and of a trend with the share.", "The learned potential slightly favours polar forms. Of the first 135 cells that were searched again from another seed, two ended lower, by 1 and 4 meV per formula unit. "], "doubts": ["Some of these results are doubtful; see the notes after them."], "the anatase phase's energy over the rutile one's, in meV per formula unit": {"r²SCAN+rVV10": -122.6, "PBEsol": -126.8, "LDA": -109.6, "HSE06": -160.8, "methods_agree_on_the_sign": "yes"}, "the α-PbO₂-type phase's energy over the rutile one's, in meV per formula unit": {"r²SCAN+rVV10": -189.5, "PBEsol": -144.0, "LDA": -184.1, "HSE06": -120.6, "methods_agree_on_the_sign": "yes"}, "the brookite phase's energy over the rutile one's, in meV per formula unit": {"r²SCAN+rVV10": -144.8, "PBEsol": -128.6, "LDA": -140.1, "HSE06": -166.8, "methods_agree_on_the_sign": "yes"}, "changes": {"from": "rutile TiO₂, stress-free", "the anatase phase's energy over the rutile one's, in meV per formula unit": {"r²SCAN+rVV10": -118.3, "PBEsol": -64.0, "LDA": -75.0, "HSE06": -69.5, "methods_agree_on_the_sign": "yes"}, "the α-PbO₂-type phase's energy over the rutile one's, in meV per formula unit": {"r²SCAN+rVV10": -162.9, "PBEsol": -121.6, "LDA": -155.6, "HSE06": -114.4, "methods_agree_on_the_sign": "yes"}, "the brookite phase's energy over the rutile one's, in meV per formula unit": {"r²SCAN+rVV10": -129.1, "PBEsol": -87.3, "LDA": -108.7, "HSE06": -126.0, "methods_agree_on_the_sign": "yes"}}, "each_phase_in_r²SCAN+rVV10": {"rutile": {"space_group": "P1", "a_b_c_A": [4.441, 4.98, 3.076], "volume_per_formula_unit_A3": 33.94, "mean_bond_A_and_coordination": {"Ti": [1.909, 4.8], "Nd": [2.385, 6.3]}, "framework's_bonds": {"ideal": 45, "lost": 0, "new": 5}, "largest_shift_from_an_ideal_site_A": 0.76, "HSE06_gap_eV": 4.1}, "anatase": {"space_group": "P1", "a_b_c_A": [3.717, 3.945, 10.781], "volume_per_formula_unit_A3": 38.89, "mean_bond_A_and_coordination": {"Ti": [1.881, 4.7], "Nd": [2.39, 6.3]}, "framework's_bonds": {"ideal": 45, "lost": 2, "new": 2}, "largest_shift_from_an_ideal_site_A": 1.41, "HSE06_gap_eV": 4.12}, "α-PbO₂-type": {"space_group": "P1", "a_b_c_A": [4.753, 5.549, 5.185], "volume_per_formula_unit_A3": 34.05, "mean_bond_A_and_coordination": {"Ti": [1.91, 4.9], "Nd": [2.415, 7.2]}, "framework's_bonds": {"ideal": 45, "lost": 1, "new": 5}, "largest_shift_from_an_ideal_site_A": 1.03, "HSE06_gap_eV": 4.57}, "brookite": {"space_group": "P1", "a_b_c_A": [9.836, 5.562, 5.284], "volume_per_formula_unit_A3": 36.03, "mean_bond_A_and_coordination": {"Ti": [1.897, 4.8], "Nd": [2.402, 6.9]}, "framework's_bonds": {"ideal": 45, "lost": 1, "new": 4}, "largest_shift_from_an_ideal_site_A": 1.12, "HSE06_gap_eV": 4.58}}, "notes_on_the_results": {"doubts": ["The rutile cell ends in another form in PBEsol than in r²SCAN+rVV10 and the LDA, so their values are for different structures, in which some distances differ by about 0.8 Å or more, even at one volume.", "The rutile cell is partly rebuilt, since in r²SCAN+rVV10 and the LDA its framework has 5 bonds that the ideal phase lacks.", "The rutile cell is partly rebuilt, since in PBEsol its framework has 2 bonds that the ideal phase lacks.", "The functionals end in different forms of the rutile cell, whose framework's bonds number 50 in r²SCAN+rVV10, 44 in PBEsol and 50 in the LDA.", "From some starts the learned potential relaxed the anatase cell into another structure, which it put about 164 meV per formula unit lower, so that cell is probably only metastable.", "The anatase cell is partly rebuilt, since its framework has 2 bonds that the ideal phase lacks.", "From some starts the learned potential relaxed the α-PbO₂-type cell into another structure, which it put about 70 meV per formula unit lower, so that cell is probably only metastable.", "The α-PbO₂-type cell is partly rebuilt, since its framework has 5 bonds that the ideal phase lacks.", "The brookite cell ends in another form in PBEsol than in r²SCAN+rVV10 and the LDA, so their values are for different structures, in which some distances differ by about 1.6 Å or more, even at one volume.", "From some starts the learned potential relaxed the brookite cell into another structure, which it put about 70 meV per formula unit lower, so that cell is probably only metastable.", "The brookite cell is partly rebuilt, since in r²SCAN+rVV10 and the LDA its framework has 4 bonds that the ideal phase lacks.", "The brookite cell is partly rebuilt, since in PBEsol its framework has 2 bonds that the ideal phase lacks.", "The functionals end in different forms of the brookite cell, whose framework's bonds number 48 in r²SCAN+rVV10, 44 in PBEsol and 48 in the LDA.", "HSE06's energy for the rutile cell isn't for the form that r²SCAN+rVV10 kept, but for another of that functional's relaxed forms, which HSE06 puts 79 meV per formula unit lower.", "HSE06's energy for the brookite cell isn't for the form that r²SCAN+rVV10 kept, but for another of that functional's relaxed forms, which HSE06 puts 45 meV per formula unit lower."]}, "run_times": ["a search with the learned potential PET-MAD, 4 runs (23 atoms): 122 to 259 s each on 16 vCPUs (AMD EPYC).", "a search with the learned potential PET-MAD, 4 runs (23 atoms): 189 to 338 s each on 32 vCPUs (AMD EPYC).", "PBEsol relaxation in VASP, 18 runs (23 atoms): 91 to 1,223 s each on 16 vCPUs (AMD EPYC, Intel Xeon).", "PBEsol forces on displaced atoms in VASP, 25 runs (23 atoms): 651 to 1,767 s each on 16 vCPUs (AMD EPYC, Intel Xeon).", "r²SCAN+rVV10 relaxation in VASP, 14 runs (23 atoms): 481 to 1,538 s each on 16 vCPUs (AMD EPYC, Intel Xeon).", "PBEsol permittivity and Born charges by perturbation theory in VASP, 4 runs (23 atoms): 663 to 1,242 s each on 16 vCPUs (AMD EPYC, Intel Xeon).", "r²SCAN+rVV10 forces on displaced atoms in VASP, 31 runs (23 atoms): 563 to 1,610 s each on 16 vCPUs (AMD EPYC, Intel Xeon).", "LDA relaxation in VASP, 9 runs (23 atoms): 89 to 678 s each on 16 vCPUs (AMD EPYC, Intel Xeon).", "LDA forces on displaced atoms in VASP, 19 runs (23 atoms): 87 to 1,195 s each on 16 vCPUs (AMD EPYC, Intel Xeon).", "r²SCAN+rVV10 relaxation under constant forces in VASP, 2 runs (23 atoms): 1,156 to 1,669 s each on 16 vCPUs (AMD EPYC).", "r²SCAN+rVV10 levels on a fine mesh in VASP (23 atoms): 404 s on 16 vCPUs (AMD EPYC).", "PBEsol relaxation under constant forces in VASP, 2 runs (23 atoms): 266 to 382 s each on 16 vCPUs (AMD EPYC, Intel Xeon).", "PBEsol levels on a fine mesh in VASP, 7 runs (23 atoms): 187 to 357 s each on 16 vCPUs (AMD EPYC, Intel Xeon).", "LDA permittivity and Born charges by perturbation theory in VASP (23 atoms): 974 s on 16 vCPUs (Intel Xeon).", "LDA relaxation under constant forces in VASP, 2 runs (23 atoms): 226 to 359 s each on 16 vCPUs (AMD EPYC, Intel Xeon).", "LDA levels on a fine mesh in VASP (23 atoms): 207 s on 16 vCPUs (AMD EPYC).", "HSE06 single point in VASP, 6 runs (23 atoms): 453 to 1,113 s each on 32 vCPUs (AMD EPYC, Intel Xeon).", "dielectric-dependent hybrid single point in VASP (23 atoms): 433 s on 32 vCPUs (Intel Xeon).", "a relaxation with the learned potential PET-MAD, 3 runs (23 atoms): 32 to 61 s each on 8 vCPUs (Intel Xeon)."]}